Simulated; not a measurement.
{"pair": "F–Ge", "atomic_numbers": [9, 32], "series": ["Short-range repulsion between F and another atom", "Short-range repulsion between Ge and another atom"], "about": "The energy of two neutral atoms as they're pushed together, over that of the separate atoms in the same method. It sets how an ion scatters and slows in plasma etching, sputtering and implantation. Each value is that of the lowest electronic state found with the nuclei at rest. A real collision can be too fast to stay in that state, and can eject electrons, and in a solid the neighbours change the last few eV.", "method": "All-electron calculations in PySCF, spin-unrestricted, with scalar relativity (spin-free X2C), Gaussian nuclei, density fitting and no spin–orbit coupling. The basis is Dyall's uncontracted all-electron triple-zeta one, to which we added even-tempered diffuse functions, and d and f functions in its gaps. It has no counterpoise correction. Of the functionals, r²SCAN is the main one, and only ωB97M-V has a term for dispersion.", "search": "At each distance r²SCAN searched the spins and the numbers of filled σ, π, δ and φ orbitals, in the like double-zeta basis, with real orbitals and the symmetry C2v. It moved one electron at a time, tried the neighbouring distances' configurations and orbitals, and tried opposite spins on the two atoms. The other methods ranked up to twelve of its configurations within 2 eV of its lowest, in that basis. Its own lowest few and each of theirs were then run in the triple-zeta basis, where each method gives its lowest. They all start from r²SCAN's orbitals, so they can miss a state that it puts higher or lacks, as where Hartree–Fock would part the two spins further, or slide into another of the same symmetry. No solution's stability was tested, so one may be a saddle point, and too high. For each free atom, up to eight within 2 eV were run in every method. A d-block atom was also run from every high-spin filling of its s and d orbitals, and of their hybrids. Under about 100 eV, Hartree–Fock then made a like search of its own for the pair, and gives the lower of its two results. MP2 and CCSD(T) weren't run on that search's states.", "correlated_methods": "CCSD(T) is unrestricted MP2 in the triple-zeta basis, plus the difference between CCSD(T) and MP2 in the double-zeta one, without its highest empty orbitals. For the pair it's the lowest over the configurations that are lowest in r²SCAN, ωB97M-V or MP2. A run with an amplitude over 0.6 has broken down, and isn't counted, for the pair or for an atom. CCSD(T) also needs the same Hartree–Fock determinant in both bases. So under 100 eV it isn't given where a jump in the difference between their MP2 correlation energies suggests otherwise, as at about 0.2% of points. MP2 and CCSD(T) correlate the outer 31 of the 41 electrons, and are given only at distances where a gap still lies between those and the rest. In MP2 tests of four heavy pairs that freeze shallow shells, that raised the repulsion by up to 4% at 20 to 110 eV, and by up to 16% at a few eV.", "formulas": "ZBL, Kr–C and Molière aren't calculations of this pair. They're the general screened Coulomb formulas that simulators of sputtering and implantation use, with the last two on Firsov's screening length, as in SDTrimSP's manual (Mutzke et al., report IPP 2019-02).", "numerical_checks": "A sample of 89 pairs was searched again, about twice as widely. Atoms with open d shells are the hardest to search, and there is one such atom in 39 of those pairs, and two in 14. Of the sample's 1845 distances, the second search was over 0.05 eV lower at 5 (at worst by 0.08 eV, for Mg–La at 2.2 Å, or 4% of its energy of 2.11 eV), and the first at 4 (at worst by 0.12 eV, for Br–Zr at 2 Å, or 7.1% of its energy of -1.67 eV). At 24 test geometries of 12 pairs, a much finer grid, exact integrals on the same density, and dropping fewer nearly dependent functions each moved r²SCAN's repulsion by at most 0.004 eV, and at most 0.7%.", "lab_check": "This sort of pair hasn't been checked against measurements, which we have only for pairs of noble gases. Pairs of noble gases missed our check against 26 curves of 14 pairs, which were fitted to the scattering of fast beams between 1954 and 1974, and mostly come from one review (Leonas, Sov. Phys. Usp. 15, 266 (1973)). At the middles of those curves, from 0.4 to 78 eV, r²SCAN's closest approach is off by a mean 5.4% (the mark was 5%, the signed mean is +3.7% and the worst 13%), CCSD(T)'s by 5.4% and the ZBL formula's by 9.7%. In its changes between pairs, of a mean 0.61 Å, r²SCAN is off by 21% (the mark was a third), with the right sign in 219 of the 222 over 0.1 Å.", "free_atoms_in_r²SCAN": {"F": {"spin": 1, "highest_filled_level_eV": -10.77}, "Ge": {"spin": 2, "highest_filled_level_eV": -4.69}}, "energies_eV": [{"distance_Å": 0.15, "r²SCAN": 9671.5, "LDA": 9661.5, "PBE0": 9670.1, "ωB97M-V": 9673.1, "Hartree–Fock": 9672.9, "MP2": 9672.1, "CCSD(T)": 9671.6, "ZBL": 9776.6, "Kr–C": 9869.2, "Molière": 9465.0}, {"distance_Å": 0.2, "r²SCAN": 5529.3, "LDA": 5520.1, "PBE0": 5527.9, "ωB97M-V": 5530.4, "Hartree–Fock": 5529.7, "MP2": 5529.1, "CCSD(T)": 5528.5, "ZBL": 5643.0, "Kr–C": 5744.1, "Molière": 5545.1}, {"distance_Å": 0.25, "r²SCAN": 3524.8, "LDA": 3515.8, "PBE0": 3523.7, "ωB97M-V": 3526.2, "Hartree–Fock": 3526.6, "MP2": 3525.5, "CCSD(T)": 3524.9, "ZBL": 3536.0, "Kr–C": 3645.1, "Molière": 3569.7}, {"distance_Å": 0.3, "r²SCAN": 2348.2, "LDA": 2340.5, "PBE0": 2347.7, "ωB97M-V": 2349.7, "Hartree–Fock": 2352.5, "MP2": 2349.8, "CCSD(T)": 2349.8, "ZBL": 2341.3, "Kr–C": 2446.3, "Molière": 2450.4}, {"distance_Å": 0.35, "r²SCAN": 1583.9, "LDA": 1577.7, "PBE0": 1583.4, "ωB97M-V": 1585.0, "Hartree–Fock": 1586.8, "MP2": 1584.6, "CCSD(T)": 1584.5, "ZBL": 1614.5, "Kr–C": 1707.6, "Molière": 1760.9}, {"distance_Å": 0.4, "r²SCAN": 1098.4, "LDA": 1093.0, "PBE0": 1098.1, "ωB97M-V": 1099.3, "Hartree–Fock": 1101.3, "MP2": 1098.8, "CCSD(T)": 1098.8, "ZBL": 1149.2, "Kr–C": 1227.7, "Molière": 1308.3}, {"distance_Å": 0.45, "r²SCAN": 783.5, "LDA": 778.6, "PBE0": 783.3, "ωB97M-V": 784.3, "Hartree–Fock": 786.6, "MP2": 783.9, "CCSD(T)": 784.0, "ZBL": 839.3, "Kr–C": 903.5, "Molière": 996.5}, {"distance_Å": 0.5, "r²SCAN": 572.2, "LDA": 567.9, "PBE0": 572.1, "ωB97M-V": 573.2, "Hartree–Fock": 574.8, "MP2": 572.7, "CCSD(T)": 573.0, "ZBL": 626.0, "Kr–C": 677.7, "Molière": 773.3}, {"distance_Å": 0.6, "r²SCAN": 324.7, "LDA": 321.1, "PBE0": 324.6, "ωB97M-V": 325.5, "Hartree–Fock": 326.7, "MP2": 325.2, "CCSD(T)": 325.3, "ZBL": 366.3, "Kr–C": 399.4, "Molière": 484.7}, {"distance_Å": 0.7, "r²SCAN": 195.2, "LDA": 192.1, "PBE0": 195.2, "ωB97M-V": 196.0, "Hartree–Fock": 198.2, "MP2": 195.7, "CCSD(T)": 196.1, "ZBL": 225.7, "Kr–C": 247.2, "Molière": 315.0}, {"distance_Å": 0.8, "r²SCAN": 117.4, "LDA": 114.4, "PBE0": 117.4, "ωB97M-V": 117.9, "Hartree–Fock": 120.9, "MP2": 117.3, "CCSD(T)": 118.0, "ZBL": 144.5, "Kr–C": 158.9, "Molière": 209.8}, {"distance_Å": 0.9, "r²SCAN": 67.02, "LDA": 64.57, "PBE0": 67.09, "ωB97M-V": 67.42, "Hartree–Fock": 69.85, "MP2": 66.82, "CCSD(T)": 67.39, "ZBL": 95.28, "Kr–C": 105.2, "Molière": 142.2}, {"distance_Å": 1.0, "r²SCAN": 36.22, "LDA": 34.23, "PBE0": 36.33, "ωB97M-V": 36.55, "Hartree–Fock": 38.51, "MP2": 36.03, "CCSD(T)": 36.47, "ZBL": 64.33, "Kr–C": 71.27, "Molière": 97.62}, {"distance_Å": 1.1, "r²SCAN": 17.94, "LDA": 16.26, "PBE0": 18.08, "ωB97M-V": 18.21, "Hartree–Fock": 19.92, "MP2": 17.78, "CCSD(T)": 18.13, "ZBL": 44.3, "Kr–C": 49.21, "Molière": 67.73}, {"distance_Å": 1.2, "r²SCAN": 7.28, "LDA": 5.809, "PBE0": 7.432, "ωB97M-V": 7.497, "Hartree–Fock": 9.117, "MP2": 7.145, "CCSD(T)": 7.449, "ZBL": 31.03, "Kr–C": 34.48, "Molière": 47.39}, {"distance_Å": 1.3, "r²SCAN": 1.162, "LDA": -0.171, "PBE0": 1.32, "ωB97M-V": 1.334, "Hartree–Fock": 2.953, "MP2": 1.044, "CCSD(T)": 1.32, "ZBL": 22.06, "Kr–C": 24.45, "Molière": 33.39}, {"distance_Å": 1.4, "r²SCAN": -2.266, "LDA": -3.509, "PBE0": -2.105, "ωB97M-V": -2.132, "Hartree–Fock": -0.462, "MP2": -2.374, "CCSD(T)": -2.111, "ZBL": 15.9, "Kr–C": 17.5, "Molière": 23.67}, {"distance_Å": 1.5, "r²SCAN": -4.103, "LDA": -5.287, "PBE0": -3.941, "ωB97M-V": -3.998, "Hartree–Fock": -2.255, "MP2": -4.204, "CCSD(T)": -3.948, "ZBL": 11.6, "Kr–C": 12.63, "Molière": 16.87}], "closest_approach": {"about": "The turning point of a head-on collision with that energy in the centre-of-mass frame, by interpolating each method's energies.", "values": [{"energy_eV": 1, "distance_Å": {"r²SCAN": 1.304, "LDA": 1.275, "PBE0": 1.307, "ωB97M-V": 1.308, "Hartree–Fock": 1.349, "MP2": 1.301, "CCSD(T)": 1.307, "ZBL": 2.421, "Kr–C": 2.33, "Molière": 2.376}, "formulas'_errors_in_%_of_r²SCAN's_distance": {"ZBL": 85.7, "Kr–C": 78.8, "Molière": 82.3}, "of_the_methods_but_Hartree–Fock": {"spread_in_%_of_r²SCAN's_distance": 2.5, "against_ZBL": "all stop the atoms closer together"}}, {"energy_eV": 3, "distance_Å": {"r²SCAN": 1.263, "LDA": 1.24, "PBE0": 1.266, "ωB97M-V": 1.267, "Hartree–Fock": 1.299, "MP2": 1.261, "CCSD(T)": 1.266, "ZBL": 1.976, "Kr–C": 1.961, "Molière": 2.028}, "formulas'_errors_in_%_of_r²SCAN's_distance": {"ZBL": 56.4, "Kr–C": 55.2, "Molière": 60.5}, "of_the_methods_but_Hartree–Fock": {"spread_in_%_of_r²SCAN's_distance": 2.1, "against_ZBL": "all stop the atoms closer together"}}, {"energy_eV": 10, "distance_Å": {"r²SCAN": 1.169, "LDA": 1.153, "PBE0": 1.17, "ωB97M-V": 1.171, "Hartree–Fock": 1.189, "MP2": 1.167, "CCSD(T)": 1.171, "ZBL": 1.549, "Kr–C": 1.573, "Molière": 1.657}, "formulas'_errors_in_%_of_r²SCAN's_distance": {"ZBL": 32.5, "Kr–C": 34.6, "Molière": 41.8}, "of_the_methods_but_Hartree–Fock": {"spread_in_%_of_r²SCAN's_distance": 1.6, "against_ZBL": "all stop the atoms closer together"}}, {"energy_eV": 30, "distance_Å": {"r²SCAN": 1.028, "LDA": 1.019, "PBE0": 1.029, "ωB97M-V": 1.03, "Hartree–Fock": 1.039, "MP2": 1.028, "CCSD(T)": 1.03, "ZBL": 1.21, "Kr–C": 1.24, "Molière": 1.331}, "formulas'_errors_in_%_of_r²SCAN's_distance": {"ZBL": 17.6, "Kr–C": 20.6, "Molière": 29.4}, "of_the_methods_but_Hartree–Fock": {"spread_in_%_of_r²SCAN's_distance": 1.0, "against_ZBL": "all stop the atoms closer together"}}, {"energy_eV": 100, "distance_Å": {"r²SCAN": 0.83, "LDA": 0.824, "PBE0": 0.83, "ωB97M-V": 0.83, "Hartree–Fock": 0.836, "MP2": 0.829, "CCSD(T)": 0.831, "ZBL": 0.888, "Kr–C": 0.913, "Molière": 0.994}, "formulas'_errors_in_%_of_r²SCAN's_distance": {"ZBL": 7.0, "Kr–C": 10.0, "Molière": 19.7}, "of_the_methods_but_Hartree–Fock": {"spread_in_%_of_r²SCAN's_distance": 0.7, "against_ZBL": "all stop the atoms closer together"}}, {"energy_eV": 300, "distance_Å": {"r²SCAN": 0.615, "LDA": 0.613, "PBE0": 0.615, "ωB97M-V": 0.616, "Hartree–Fock": 0.616, "MP2": 0.615, "CCSD(T)": 0.615, "ZBL": 0.64, "Kr–C": 0.659, "Molière": 0.712}, "formulas'_errors_in_%_of_r²SCAN's_distance": {"ZBL": 4.1, "Kr–C": 7.1, "Molière": 15.7}, "of_the_methods_but_Hartree–Fock": {"spread_in_%_of_r²SCAN's_distance": 0.5, "against_ZBL": "all stop the atoms closer together"}}, {"energy_eV": 1000, "distance_Å": {"r²SCAN": 0.4135, "LDA": 0.4128, "PBE0": 0.4135, "ωB97M-V": 0.4136, "Hartree–Fock": 0.414, "MP2": 0.4136, "CCSD(T)": 0.4136, "ZBL": 0.4217, "Kr–C": 0.4331, "Molière": 0.4493}, "formulas'_errors_in_%_of_r²SCAN's_distance": {"ZBL": 2.0, "Kr–C": 4.7, "Molière": 8.7}, "of_the_methods_but_Hartree–Fock": {"spread_in_%_of_r²SCAN's_distance": 0.2, "against_ZBL": "all stop the atoms closer together"}}, {"energy_eV": 3000, "distance_Å": {"r²SCAN": 0.2694, "LDA": 0.2691, "PBE0": 0.2694, "ωB97M-V": 0.2695, "Hartree–Fock": 0.2696, "MP2": 0.2695, "CCSD(T)": 0.2695, "ZBL": 0.2693, "Kr–C": 0.2737, "Molière": 0.2722}, "formulas'_errors_in_%_of_r²SCAN's_distance": {"ZBL": -0.1, "Kr–C": 1.6, "Molière": 1.0}, "of_the_methods_but_Hartree–Fock": {"spread_in_%_of_r²SCAN's_distance": 0.2, "against_ZBL": "they disagree on the sign"}}]}, "momentum_transfer_cross_section": {"about": "The classical scattering integral of 1 − cos θ over the impact area, at that energy in the centre-of-mass frame, by our own quadrature. A calculated curve counts only where it's positive, so the pair's attraction is left out. The nuclear stopping is the energy that the moving atom loses to one at rest, integrated over the impact area, and so is that area times half its loss in a head-on collision. It's for the elements' mean masses, and leaves out electronic stopping.", "values": [{"energy_eV": 100, "area_Å²": {"r²SCAN": 2.53, "LDA": 2.49, "PBE0": 2.53, "ωB97M-V": 2.53, "Hartree–Fock": 2.56, "MP2": 2.52, "CCSD(T)": 2.53, "ZBL": 3.02, "Kr–C": 3.19, "Molière": 3.76}, "formulas'_errors_in_%_of_r²SCAN's_area": {"ZBL": 19.4, "Kr–C": 26.3, "Molière": 48.6}, "nuclear_stopping": {"F on Ge": {"energy_in_the_laboratory_eV": 126, "eV_Å²": {"r²SCAN": 105.0, "ZBL": 125.0}}, "Ge on F": {"energy_in_the_laboratory_eV": 482, "eV_Å²": {"r²SCAN": 401.0, "ZBL": 479.0}}}}, {"energy_eV": 300, "area_Å²": {"r²SCAN": 1.51, "LDA": 1.5, "PBE0": 1.51, "ωB97M-V": 1.51, "Hartree–Fock": 1.52, "MP2": 1.51, "CCSD(T)": 1.51, "ZBL": 1.63, "Kr–C": 1.73, "Molière": 2.04}, "formulas'_errors_in_%_of_r²SCAN's_area": {"ZBL": 8.1, "Kr–C": 14.4, "Molière": 35.4}, "nuclear_stopping": {"F on Ge": {"energy_in_the_laboratory_eV": 378, "eV_Å²": {"r²SCAN": 188.0, "ZBL": 203.0}}, "Ge on F": {"energy_in_the_laboratory_eV": 1447, "eV_Å²": {"r²SCAN": 718.0, "ZBL": 776.0}}}}, {"energy_eV": 1000, "area_Å²": {"r²SCAN": 0.71, "LDA": 0.707, "PBE0": 0.71, "ωB97M-V": 0.711, "Hartree–Fock": 0.712, "MP2": 0.711, "CCSD(T)": 0.711, "ZBL": 0.746, "Kr–C": 0.79, "Molière": 0.888}, "formulas'_errors_in_%_of_r²SCAN's_area": {"ZBL": 5.1, "Kr–C": 11.2, "Molière": 25.0}, "nuclear_stopping": {"F on Ge": {"energy_in_the_laboratory_eV": 1262, "eV_Å²": {"r²SCAN": 295.0, "ZBL": 310.0}}, "Ge on F": {"energy_in_the_laboratory_eV": 4823, "eV_Å²": {"r²SCAN": 1130.0, "ZBL": 1180.0}}}}, {"energy_eV": 3000, "area_Å²": {"r²SCAN": 0.322, "LDA": 0.321, "PBE0": 0.322, "ωB97M-V": 0.322, "Hartree–Fock": 0.323, "MP2": 0.322, "CCSD(T)": 0.322, "ZBL": 0.325, "Kr–C": 0.34, "Molière": 0.352}, "formulas'_errors_in_%_of_r²SCAN's_area": {"ZBL": 0.9, "Kr–C": 5.6, "Molière": 9.2}, "nuclear_stopping": {"F on Ge": {"energy_in_the_laboratory_eV": 3785, "eV_Å²": {"r²SCAN": 401.0, "ZBL": 405.0}}, "Ge on F": {"energy_in_the_laboratory_eV": 14469, "eV_Å²": {"r²SCAN": 1530.0, "ZBL": 1550.0}}}}]}, "electronic_states": {"about": "In r²SCAN. The screening is the energy as a share of the bare nuclei's repulsion. The spin is the excess of electrons with one spin over those with the other, or 2S. Where S² is well over S(S + 1), the determinant mixes several spin states, and its spin needn't be the true ground state's. Other methods' spins are given where their lowest configuration's differs. A dipole is positive if the second atom's end is. The next configuration's energy is over the lowest's, and is given only where one that was run lies within 1 eV. It has to differ in its numbers of σ, π, δ or φ electrons, or of doubly filled orbitals.", "values": [{"distance_Å": 0.15, "screening": 0.35, "electrons": "19 σ, 18 π, 4 δ", "spin": 3, "S²": 3.75, "highest_filled_level_eV": -3.04, "dipole_D": 1.65, "spin_in_other_methods": {"LDA": 1, "ωB97M-V": 1}, "next_configuration_eV": 0.19, "starts_tried": 14}, {"distance_Å": 0.2, "screening": 0.267, "electrons": "18 σ, 19 π, 4 δ", "spin": 1, "S²": 0.76, "highest_filled_level_eV": -2.24, "dipole_D": -5.03, "spin_in_other_methods": {"Hartree–Fock": 3}, "next_configuration_eV": 0.21, "starts_tried": 18}, {"distance_Å": 0.25, "screening": 0.212, "electrons": "18 σ, 19 π, 4 δ", "spin": 1, "S²": 0.76, "highest_filled_level_eV": -2.46, "dipole_D": -4.26, "spin_in_other_methods": {"Hartree–Fock": 3}, "next_configuration_eV": 0.3, "starts_tried": 18}, {"distance_Å": 0.3, "screening": 0.17, "electrons": "20 σ, 17 π, 4 δ", "spin": 1, "S²": 0.75, "highest_filled_level_eV": -2.05, "dipole_D": -1.68, "next_configuration_eV": 0.56, "starts_tried": 9}, {"distance_Å": 0.35, "screening": 0.134, "electrons": "20 σ, 17 π, 4 δ", "spin": 1, "S²": 0.75, "highest_filled_level_eV": -2.33, "dipole_D": -0.67, "next_configuration_eV": 0.68, "starts_tried": 10}, {"distance_Å": 0.4, "screening": 0.106, "electrons": "20 σ, 17 π, 4 δ", "spin": 1, "S²": 0.75, "highest_filled_level_eV": -2.85, "dipole_D": 0.39, "starts_tried": 13}, {"distance_Å": 0.45, "screening": 0.085, "electrons": "20 σ, 17 π, 4 δ", "spin": 1, "S²": 0.75, "highest_filled_level_eV": -3.69, "dipole_D": 1.45, "spin_in_other_methods": {"Hartree–Fock": 3}, "next_configuration_eV": 0.22, "starts_tried": 16}, {"distance_Å": 0.5, "screening": 0.069, "electrons": "19 σ, 18 π, 4 δ", "spin": 3, "S²": 3.75, "highest_filled_level_eV": -4.1, "dipole_D": 0.09, "starts_tried": 13}, {"distance_Å": 0.6, "screening": 0.047, "electrons": "19 σ, 18 π, 4 δ", "spin": 3, "S²": 3.75, "highest_filled_level_eV": -3.46, "dipole_D": 0.7, "next_configuration_eV": 0.2, "starts_tried": 14}, {"distance_Å": 0.7, "screening": 0.0329, "electrons": "19 σ, 18 π, 4 δ", "spin": 3, "S²": 3.75, "highest_filled_level_eV": -3.47, "dipole_D": -3.89, "next_configuration_eV": 0.92, "starts_tried": 13}, {"distance_Å": 0.8, "screening": 0.0226, "electrons": "20 σ, 17 π, 4 δ", "spin": 1, "S²": 0.76, "highest_filled_level_eV": -3.33, "dipole_D": -3.45, "next_configuration_eV": 0.53, "starts_tried": 13}, {"distance_Å": 0.9, "screening": 0.0145, "electrons": "20 σ, 17 π, 4 δ", "spin": 1, "S²": 0.76, "highest_filled_level_eV": -2.97, "dipole_D": -2.94, "starts_tried": 9}, {"distance_Å": 1.0, "screening": 0.00873, "electrons": "20 σ, 17 π, 4 δ", "spin": 1, "S²": 0.76, "highest_filled_level_eV": -2.93, "dipole_D": -2.49, "starts_tried": 6}, {"distance_Å": 1.1, "screening": 0.00476, "electrons": "20 σ, 17 π, 4 δ", "spin": 1, "S²": 0.76, "highest_filled_level_eV": -3.01, "dipole_D": -2.05, "starts_tried": 6}, {"distance_Å": 1.2, "screening": 0.00211, "electrons": "20 σ, 17 π, 4 δ", "spin": 1, "S²": 0.76, "highest_filled_level_eV": -3.16, "dipole_D": -1.57, "starts_tried": 6}, {"distance_Å": 1.3, "screening": 0.000364, "electrons": "20 σ, 17 π, 4 δ", "spin": 1, "S²": 0.76, "highest_filled_level_eV": -3.34, "dipole_D": -1.03, "starts_tried": 6}, {"distance_Å": 1.4, "screening": -0.000765, "electrons": "20 σ, 17 π, 4 δ", "spin": 1, "S²": 0.76, "highest_filled_level_eV": -3.55, "dipole_D": -0.46, "starts_tried": 6}, {"distance_Å": 1.5, "screening": -0.00148, "electrons": "20 σ, 17 π, 4 δ", "spin": 1, "S²": 0.76, "highest_filled_level_eV": -3.77, "dipole_D": 0.14, "starts_tried": 6}]}, "convergence_with_the_basis": [{"distance_Å": 0.25, "r²SCAN_eV": {"double_zeta": 3561.1, "triple_zeta": 3524.8, "quadruple_zeta": 3523.0}, "triple_over_quadruple_in_%": 0.1}, {"distance_Å": 0.6, "r²SCAN_eV": {"double_zeta": 329.4, "triple_zeta": 324.7, "quadruple_zeta": 324.4}, "triple_over_quadruple_in_%": 0.1}, {"distance_Å": 1.0, "r²SCAN_eV": {"double_zeta": 36.47, "triple_zeta": 36.22, "quadruple_zeta": 36.18}, "triple_over_quadruple_in_%": 0.1}, {"distance_Å": 1.3, "r²SCAN_eV": {"double_zeta": 1.265, "triple_zeta": 1.162, "quadruple_zeta": 1.148}, "triple_over_quadruple_in_%": 1.2}], "against_VASP": {"about": "How close VASP's PAW files can come. These are other runs than those above: r²SCAN without spin and with Fermi smearing of 0.3 eV, for the pair and its atoms, so that both codes treat spin and occupations alike. The values are free energies. VASP had its PBE-made files, a cubic box of 11 Å and the stated cutoff. Its error is against PySCF with all electrons, and includes those of its frozen cores, its overlapping spheres, its cutoff and its box, and that of PySCF's basis. The box's reached 3.5% in tests with Cs, at 3 eV. VASP's error is given as a percentage only where the all-electron repulsion is over 3 eV. A null is a run that didn't converge or finish, as VASP's may not where its spheres overlap far.", "values": [{"distance_Å": 0.7, "all_electrons_eV": 194.9, "VASP_eV": {"F and Ge at 400 eV": 145.5, "F and Ge_d at 400 eV": 215.9, "F_h_GW and Ge_sv_GW at 900 eV": 288.9}, "error_in_%": {"F and Ge at 400 eV": -25.3, "F and Ge_d at 400 eV": 10.8, "F_h_GW and Ge_sv_GW at 900 eV": 48.2}}, {"distance_Å": 0.8, "all_electrons_eV": 116.6, "VASP_eV": {"F and Ge at 400 eV": 87.58, "F and Ge_d at 400 eV": 117.8, "F_h_GW and Ge_sv_GW at 900 eV": 152.9}, "error_in_%": {"F and Ge at 400 eV": -24.9, "F and Ge_d at 400 eV": 1.0, "F_h_GW and Ge_sv_GW at 900 eV": 31.2}}, {"distance_Å": 0.9, "all_electrons_eV": 66.17, "VASP_eV": {"F and Ge at 400 eV": 51.37, "F and Ge_d at 400 eV": 60.85, "F_h_GW and Ge_sv_GW at 900 eV": 80.32}, "error_in_%": {"F and Ge at 400 eV": -22.4, "F and Ge_d at 400 eV": -8.0, "F_h_GW and Ge_sv_GW at 900 eV": 21.4}}, {"distance_Å": 1.0, "all_electrons_eV": 35.37, "VASP_eV": {"F and Ge at 400 eV": 29.07, "F and Ge_d at 400 eV": 29.48, "F_h_GW and Ge_sv_GW at 900 eV": 40.47}, "error_in_%": {"F and Ge at 400 eV": -17.8, "F and Ge_d at 400 eV": -16.6, "F_h_GW and Ge_sv_GW at 900 eV": 14.4}}, {"distance_Å": 1.1, "all_electrons_eV": 17.09, "VASP_eV": {"F and Ge at 400 eV": 15.19, "F and Ge_d at 400 eV": 13.06, "F_h_GW and Ge_sv_GW at 900 eV": 18.6}, "error_in_%": {"F and Ge at 400 eV": -11.1, "F and Ge_d at 400 eV": -23.6, "F_h_GW and Ge_sv_GW at 900 eV": 8.8}}, {"distance_Å": 1.2, "all_electrons_eV": 6.437, "VASP_eV": {"F and Ge at 400 eV": 6.427, "F and Ge_d at 400 eV": 4.478, "F_h_GW and Ge_sv_GW at 900 eV": 6.848}, "error_in_%": {"F and Ge at 400 eV": -0.2, "F and Ge_d at 400 eV": -30.4, "F_h_GW and Ge_sv_GW at 900 eV": 6.4}}, {"distance_Å": 1.3, "all_electrons_eV": 0.323, "VASP_eV": {"F and Ge at 400 eV": 0.888, "F and Ge_d at 400 eV": -0.281, "F_h_GW and Ge_sv_GW at 900 eV": 0.495}}, {"distance_Å": 1.4, "all_electrons_eV": -3.101, "VASP_eV": {"F and Ge at 400 eV": -2.546, "F and Ge_d at 400 eV": -3.127, "F_h_GW and Ge_sv_GW at 900 eV": -2.983}}, {"distance_Å": 1.5, "all_electrons_eV": -4.932, "VASP_eV": {"F and Ge at 400 eV": -4.568, "F and Ge_d at 400 eV": -4.829, "F_h_GW and Ge_sv_GW at 900 eV": -4.847}}, {"distance_Å": 1.6, "all_electrons_eV": -5.821, "VASP_eV": {"F and Ge at 400 eV": -5.635, "F and Ge_d at 400 eV": -5.737, "F_h_GW and Ge_sv_GW at 900 eV": -5.762}}, {"distance_Å": 1.8, "all_electrons_eV": -6.158, "VASP_eV": {"F and Ge at 400 eV": -6.131, "F and Ge_d at 400 eV": -6.132, "F_h_GW and Ge_sv_GW at 900 eV": -6.143}}, {"distance_Å": 2.0, "all_electrons_eV": -5.685, "VASP_eV": {"F and Ge at 400 eV": -5.685, "F and Ge_d at 400 eV": -5.685, "F_h_GW and Ge_sv_GW at 900 eV": -5.688}}]}, "run_times": ["a free atom's levels in PySCF, in r²SCAN and then Hartree–Fock, to choose its frozen core, 2 runs (1 atoms): 3 s each on 16 vCPUs (AMD EPYC).", "all-electron runs of a free atom in PySCF: a search of its configurations in r²SCAN, and then LDA, PBE0, ωB97M-V, Hartree–Fock, MP2 and CCSD(T), 2 runs (1 atoms): 5 to 30 s each on 16 vCPUs (AMD EPYC).", "all-electron runs of the pair at each distance in PySCF: a search of its configurations in r²SCAN, and then LDA, PBE0, ωB97M-V, Hartree–Fock, MP2 and CCSD(T) (2 atoms): 2,685 s on 16 vCPUs (AMD EPYC).", "a search of the pair's configurations, in all-electron Hartree–Fock in PySCF (2 atoms): 69 s on 16 vCPUs (AMD EPYC).", "all-electron r²SCAN single points without spin in PySCF, of the pair and its atoms (2 atoms): 24 s on 16 vCPUs (AMD EPYC)."]}